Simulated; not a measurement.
{"material": "amorphous Ta₂O₅ on monolayer MoSe₂", "family": "amorphous insulators on monolayer channels", "design": {"channel": "MoSe2", "host": "Ta", "guest": null, "share": 0.5, "nitrogen": 0}, "what": "one periodic stack of amorphous Ta₂O₅ and monolayer MoSe₂, with two interfaces", "formula": "Mo12Ta34H8O89Se24", "method": "A stack is periodic, with one perfect trigonal prismatic sheet of 12 formula units between the two faces of a film of the insulator. The film was melted and quenched alone by the learned potential PET-MAD, with every mass set to 25 u, and four hydrogens on each face, which extra anions balance (two H₂O in an oxide). Restraints kept it within 21 Å, the anions apart, and each hydrogen on an anion near its face. That potential, with D3's dispersion, laid the sheet on the film and set the stack's height. Then r²SCAN+rVV10 relaxed its atoms for up to about eight steps at Γ, and r²SCAN at one other k-point lined up the sheet and the film's middle by the potentials at their atoms. The insulator's edges are medians over 6 cells of the glass alone, which PET-MAD quenched and r²SCAN relaxed. They are from PBE0 with 1/ε∞ of exact exchange, in one snapshot of PET-MAD's zero-point and 300 K vibrations. The sheet is cut from the 2H crystal, as r²SCAN+rVV10 relaxes that. Its edges are the free sheet's in HSE06, each moved as spin–orbit coupling moves r²SCAN's. The code is our DFT code, but for the crystal, the spin–orbit shifts and the glass's ε∞, which are VASP's.", "check_against_measurements": {"summary": "This method failed its check, against 20 barriers for holes by photoemission on MoS₂ and WS₂ of one or more layers. A change of insulator was 1.31 eV off (root mean square), where 0.5 was allowed and predicting no change gives 1.28. The values were 1.0 eV off, and the worst, one each of TiO₂ and ZnO, 2.5 eV. Three changes of channel on silica were 0.95 eV off, against 0.57. Six conduction edges by internal photoemission were from 0.4 eV too low to 1.4 eV too high. These figures are from before hydrogen was tethered to the anions in the melt. The channel's gap, which the barrier for electrons subtracts, is unchecked, as are the density, the permittivity and the bonds.", "properties": {}}, "caveats": ["The barriers rest on the dipoles of the film's faces, which the potential and the assumed amount of hydrogen set, and the standard errors leave that out. The potential feels no long-range field, and nothing keeps a film unpolarised. So a stack's barriers are for the film's middle, between faces whose own can differ by 2 eV. An insulator that is grown on a sheet may meet it quite differently, and its screening of the sheet's gap isn't included.", "A stack has a gap if r²SCAN gives it over 0.3 eV at its one k-point. The others are averaged in, and the mean is unsound if they are the majority.", "By our own rule, a cell is partly crystallised if its cations' strongest Bragg peak is over half a perfect crystal's. Glassy ones have 0.15 to 0.4 of it, and some lie between.", "The hybrid's gaps of these glasses can miss those of real films by about 2 eV either way. Silica's is 9.9 eV against a measured 8.9 (Afanas'ev and Stesmans, 2000).", "The quick quench leaves defects in some films, such as molecules of water, or silicon with under four anions."], "this_stack": {"electron_barrier_ev": 0.542, "hole_barrier_ev": 3.338, "r2scan_gap_at_one_k_point_ev": 1.822}, "mean_of_all_stacks": {"electron_barrier_ev": 0.66, "hole_barrier_ev": 3.221, "percent_with_a_gap": 100.0}, "partly_crystallised": false, "strongest_bragg_peak_of_the_cations": 0.273, "closest_pair_across_without_hydrogen": {"atoms": "Se–O", "angstrom": 2.87}, "hydrogens_on_no_anion": 0, "oxygens_with_two_or_more_hydrogens": 1, "quench_ps": 13.8, "structure_from_learned_potential": {"lattice_angstrom": [[11.46, 0.0, 0.0], [-5.73, 9.924, 0.0], [0.0, 0.0, 25.308]], "sites_fractional": [["Mo", 0.1334, 0.6638, 0.0603], ["Se", 0.7999, 0.3311, 0.9952], ["Se", 0.8001, 0.3295, 0.1263], ["Mo", 0.2999, 0.9979, 0.0609], ["Se", 0.9648, 0.6618, 0.9961], ["Se", 0.9676, 0.6647, 0.1263], ["Mo", 0.1339, 0.164, 0.0607], ["Se", 0.7988, 0.8289, 0.9958], ["Se", 0.8027, 0.8314, 0.1259], ["Mo", 0.2998, 0.497, 0.061], ["Se", 0.9669, 0.1635, 0.9952], ["Se", 0.9666, 0.1636, 0.126], ["Mo", 0.4665, 0.831, 0.0613], ["Se", 0.1338, 0.4971, 0.9951], ["Se", 0.1322, 0.4969, 0.1255], ["Mo", 0.4659, 0.3306, 0.0618], ["Se", 0.1342, 0.9975, 0.9949], ["Se", 0.1333, 0.9977, 0.1262], ["Mo", 0.6338, 0.6639, 0.0619], ["Se", 0.3009, 0.3312, 0.9957], ["Se", 0.2988, 0.3307, 0.1267], ["Mo", 0.8008, 0.997, 0.0608], ["Se", 0.4675, 0.6642, 0.996], ["Se", 0.4663, 0.6646, 0.1268], ["Mo", 0.6329, 0.1648, 0.0605], ["Se", 0.3012, 0.8313, 0.9956], ["Se", 0.2984, 0.8304, 0.1256], ["Mo", 0.7995, 0.4964, 0.0615], ["Se", 0.4655, 0.1654, 0.9961], ["Se", 0.4667, 0.1637, 0.1266], ["Mo", 0.9678, 0.8311, 0.0604], ["Se", 0.633, 0.4971, 0.9964], ["Se", 0.6335, 0.4972, 0.1273], ["Mo", 0.9666, 0.3301, 0.0604], ["Se", 0.6333, 0.9969, 0.9956], ["Se", 0.6339, 0.9991, 0.1254], ["Ta", 0.3859, 0.768, 0.4993], ["O", 0.0351, 0.3819, 0.6436], ["O", 0.2536, 0.3826, 0.6208], ["O", 0.7134, 0.9769, 0.8143], ["Ta", 0.3089, 0.2521, 0.6496], ["O", 0.2237, 0.3856, 0.8225], ["Ta", 0.9909, 0.6186, 0.8429], ["O", 0.9152, 0.7085, 0.314], ["O", 0.0742, 0.7439, 0.4048], ["Ta", 0.003, 0.6978, 0.7209], ["O", 0.1856, 0.9387, 0.2762], ["O", 0.7658, 0.2052, 0.6945], ["O", 0.527, 0.9191, 0.7323], ["O", 0.4913, 0.102, 0.2973], ["O", 0.965, 0.6978, 0.512], ["O", 0.1074, 0.1361, 0.6716], ["O", 0.8347, 0.6878, 0.6965], ["O", 0.051, 0.9697, 0.4913], ["O", 0.4527, 0.8579, 0.3382], ["O", 0.5484, 0.1265, 0.4017], ["Ta", 0.4701, 0.4267, 0.333], ["Ta", 0.9137, 0.2994, 0.4465], ["O", 0.3118, 0.6168, 0.7283], ["O", 0.3339, 0.0318, 0.8519], ["O", 0.9909, 0.1462, 0.8261], ["O", 0.4469, 0.5314, 0.3826], ["O", 0.8466, 0.9763, 0.4357], ["O", 0.7254, 0.3403, 0.3062], ["O", 0.2604, 0.5539, 0.5146], ["Ta", 0.045, 0.07, 0.435], ["Ta", 0.8585, 0.3542, 0.652], ["Ta", 0.6573, 0.1094, 0.549], ["O", 0.4422, 0.4583, 0.5435], ["O", 0.2311, 0.1647, 0.4199], ["O", 0.0262, 0.9643, 0.3716], ["O", 0.5866, 0.1456, 0.8881], ["O", 0.5091, 0.7262, 0.4557], ["O", 0.7742, 0.159, 0.4921], ["O", 0.3536, 0.3777, 0.2761], ["O", 0.4632, 0.2662, 0.4737], ["O", 0.1909, 0.7519, 0.3194], ["O", 0.1708, 0.9203, 0.5826], ["O", 0.2871, 0.9814, 0.366], ["Ta", 0.6986, 0.5644, 0.8156], ["O", 0.307, 0.378, 0.7153], ["O", 0.9806, 0.5481, 0.6872], ["O", 0.3205, 0.2072, 0.5799], ["O", 0.2889, 0.9906, 0.4724], ["O", 0.7992, 0.2706, 0.5876], ["O", 0.8682, 0.4207, 0.4849], ["Ta", 0.9614, 0.9755, 0.6915], ["O", 0.2144, 0.7841, 0.6965], ["O", 0.065, 0.8732, 0.6794], ["O", 0.6785, 0.4705, 0.5298], ["Ta", 0.1377, 0.6163, 0.3797], ["O", 0.8352, 0.0181, 0.7269], ["O", 0.8341, 0.2363, 0.794], ["O", 0.0988, 0.7361, 0.7876], ["O", 0.5726, 0.1396, 0.7745], ["Ta", 0.8125, 0.5196, 0.3351], ["Ta", 0.5818, 0.8831, 0.2689], ["O", 0.8504, 0.9055, 0.6306], ["O", 0.767, 0.681, 0.4471], ["O", 0.2305, 0.5003, 0.2458], ["O", 0.7717, 0.4889, 0.4052], ["O", 0.0307, 0.2254, 0.4522], ["Ta", 0.5075, 0.1886, 0.831], ["Ta", 0.6696, 0.5393, 0.6714], ["O", 0.5146, 0.5309, 0.8325], ["Ta", 0.7002, 0.0755, 0.755], ["O", 0.9776, 0.5185, 0.3368], ["Ta", 0.6772, 0.8213, 0.5977], ["O", 0.4922, 0.3788, 0.6488], ["Ta", 0.3746, 0.4047, 0.7896], ["O", 0.8334, 0.6033, 0.8734], ["O", 0.6989, 0.0545, 0.302], ["O", 0.0672, 0.4697, 0.4268], ["O", 0.5997, 0.5052, 0.7435], ["O", 0.8206, 0.2417, 0.3846], ["O", 0.3264, 0.1023, 0.6789], ["O", 0.013, 0.4655, 0.848], ["O", 0.7201, 0.8244, 0.5256], ["O", 0.4303, 0.8826, 0.2371], ["Ta", 0.137, 0.8643, 0.5124], ["O", 0.8619, 0.5754, 0.778], ["Ta", 0.348, 0.5393, 0.5705], ["O", 0.1217, 0.7433, 0.8903], ["Ta", 0.3401, 0.9245, 0.2943], ["Ta", 0.4945, 0.3185, 0.5412], ["O", 0.6782, 0.9928, 0.5944], ["O", 0.7559, 0.7525, 0.8121], ["O", 0.2859, 0.6123, 0.6322], ["O", 0.5494, 0.7737, 0.6579], ["Ta", 0.201, 0.4602, 0.6832], ["O", 0.986, 0.9342, 0.764], ["Ta", 0.6532, 0.1707, 0.3389], ["O", 0.2284, 0.7641, 0.5223], ["Ta", 0.2522, 0.9309, 0.6495], ["Ta", 0.4474, 0.7065, 0.378], ["O", 0.3991, 0.9078, 0.6328], ["Ta", 0.3765, 0.122, 0.4167], ["Ta", 0.4056, 0.7822, 0.6871], ["O", 0.6258, 0.3759, 0.8384], ["O", 0.3144, 0.7337, 0.4254], ["O", 0.644, 0.8, 0.3768], ["O", 0.4531, 0.276, 0.3641], ["Ta", 0.0797, 0.8479, 0.3414], ["O", 0.2681, 0.5843, 0.3461], ["Ta", 0.7091, 0.8037, 0.4482], ["O", 0.9225, 0.9293, 0.8823], ["O", 0.6491, 0.5277, 0.3103], ["O", 0.6819, 0.8725, 0.2189], ["O", 0.6502, 0.6411, 0.6171], ["Ta", 0.8649, 0.9472, 0.8137], ["O", 0.3775, 0.2491, 0.8018], ["O", 0.7456, 0.4381, 0.6485], ["O", 0.4778, 0.7275, 0.5601], ["O", 0.5481, 0.19, 0.5628], ["O", 0.513, 0.6929, 0.2937], ["O", 0.0723, 0.3764, 0.7414], ["O", 0.5098, 0.9508, 0.5101], ["Ta", 0.0186, 0.3189, 0.8096], ["Ta", 0.8152, 0.5513, 0.4804], ["H", 0.305, 0.4219, 0.2596], ["H", 0.2851, 0.5778, 0.2241], ["H", 0.2377, 0.537, 0.2815], ["H", 0.5872, 0.6749, 0.2905], ["H", 0.5493, 0.0588, 0.9048], ["H", 0.2549, 0.0244, 0.8352], ["H", 0.9848, 0.0108, 0.9005], ["H", 0.1983, 0.8302, 0.8808]]}, "structure_after_r2scan": {"lattice_angstrom": [[11.46, 0.0, 0.0], [-5.73, 9.924, 0.0], [0.0, 0.0, 25.308]], "sites_fractional": [["Mo", 0.1028, 0.6504, 0.0592], ["Se", 0.7699, 0.3182, 0.9933], ["Se", 0.7695, 0.3167, 0.1248], ["Mo", 0.2698, 0.9841, 0.0596], ["Se", 0.9358, 0.6489, 0.9937], ["Se", 0.9363, 0.6509, 0.1249], ["Mo", 0.1028, 0.1508, 0.0591], ["Se", 0.7685, 0.8151, 0.9928], ["Se", 0.7716, 0.8165, 0.1239], ["Mo", 0.2692, 0.4837, 0.0594], ["Se", 0.9364, 0.1503, 0.993], ["Se", 0.9352, 0.1492, 0.1247], ["Mo", 0.4359, 0.817, 0.0598], ["Se", 0.103, 0.484, 0.9933], ["Se", 0.1014, 0.4831, 0.1246], ["Mo", 0.4357, 0.3174, 0.0597], ["Se", 0.1041, 0.9844, 0.9934], ["Se", 0.1019, 0.9833, 0.1246], ["Mo", 0.6032, 0.6502, 0.0593], ["Se", 0.2698, 0.3178, 0.9936], ["Se", 0.2685, 0.3169, 0.1252], ["Mo", 0.77, 0.9827, 0.0587], ["Se", 0.436, 0.6505, 0.9939], ["Se", 0.4366, 0.6507, 0.1253], ["Mo", 0.6027, 0.1515, 0.0588], ["Se", 0.2708, 0.8178, 0.9943], ["Se", 0.2687, 0.8168, 0.1252], ["Mo", 0.7693, 0.4836, 0.0594], ["Se", 0.435, 0.1513, 0.9939], ["Se", 0.4365, 0.1507, 0.1253], ["Mo", 0.9363, 0.8164, 0.0583], ["Se", 0.6025, 0.4834, 0.9936], ["Se", 0.603, 0.4839, 0.1253], ["Mo", 0.9357, 0.3166, 0.0589], ["Se", 0.6018, 0.9828, 0.9938], ["Se", 0.6042, 0.9855, 0.124], ["Ta", 0.3975, 0.7714, 0.501], ["O", 0.0429, 0.3878, 0.6396], ["O", 0.2543, 0.3785, 0.617], ["O", 0.7204, 0.9778, 0.8144], ["Ta", 0.3105, 0.2477, 0.6465], ["O", 0.2324, 0.3912, 0.8163], ["Ta", 0.9939, 0.6178, 0.8411], ["O", 0.9294, 0.7257, 0.3256], ["O", 0.1019, 0.7725, 0.4163], ["Ta", 0.0115, 0.6993, 0.7189], ["O", 0.1963, 0.9473, 0.2802], ["O", 0.7768, 0.1953, 0.6937], ["O", 0.5295, 0.9149, 0.7327], ["O", 0.5063, 0.1145, 0.3004], ["O", 0.966, 0.6931, 0.513], ["O", 0.1133, 0.1355, 0.6705], ["O", 0.8387, 0.6815, 0.6929], ["O", 0.0645, 0.9737, 0.4919], ["O", 0.4639, 0.8679, 0.3405], ["O", 0.5672, 0.1407, 0.4042], ["Ta", 0.4826, 0.437, 0.3339], ["Ta", 0.9229, 0.3062, 0.451], ["O", 0.3133, 0.612, 0.7273], ["O", 0.3344, 0.0416, 0.8512], ["O", 0.0, 0.1468, 0.8224], ["O", 0.4572, 0.5412, 0.383], ["O", 0.8639, 0.9823, 0.4373], ["O", 0.7425, 0.3537, 0.3089], ["O", 0.2717, 0.5556, 0.5125], ["Ta", 0.0635, 0.0856, 0.4394], ["Ta", 0.8645, 0.3506, 0.654], ["Ta", 0.6637, 0.1107, 0.5516], ["O", 0.4496, 0.4585, 0.5407], ["O", 0.2516, 0.1806, 0.428], ["O", 0.0513, 0.9906, 0.374], ["O", 0.5934, 0.1479, 0.8852], ["O", 0.5227, 0.7366, 0.4562], ["O", 0.7801, 0.1605, 0.494], ["O", 0.3655, 0.3858, 0.2776], ["O", 0.492, 0.2757, 0.4781], ["O", 0.2035, 0.7675, 0.3271], ["O", 0.1772, 0.9092, 0.5755], ["O", 0.3053, 0.0003, 0.3688], ["Ta", 0.7053, 0.57, 0.8163], ["O", 0.3139, 0.3754, 0.7101], ["O", 0.9837, 0.545, 0.6878], ["O", 0.3168, 0.2046, 0.5759], ["O", 0.3073, 0.9987, 0.473], ["O", 0.8038, 0.2737, 0.5889], ["O", 0.8678, 0.4191, 0.4889], ["Ta", 0.9689, 0.9733, 0.6911], ["O", 0.217, 0.7798, 0.6922], ["O", 0.0706, 0.8711, 0.675], ["O", 0.6886, 0.4738, 0.5404], ["Ta", 0.1515, 0.6276, 0.3845], ["O", 0.8456, 0.0143, 0.7295], ["O", 0.8404, 0.2362, 0.7933], ["O", 0.1058, 0.7277, 0.785], ["O", 0.5759, 0.1361, 0.7733], ["Ta", 0.8238, 0.5323, 0.3394], ["Ta", 0.596, 0.8951, 0.2706], ["O", 0.8536, 0.9016, 0.6319], ["O", 0.7653, 0.6778, 0.4508], ["O", 0.2379, 0.5024, 0.2458], ["O", 0.7788, 0.4927, 0.4085], ["O", 0.0432, 0.2362, 0.4592], ["Ta", 0.5127, 0.1896, 0.8299], ["Ta", 0.6709, 0.5352, 0.6715], ["O", 0.5207, 0.529, 0.8332], ["Ta", 0.7044, 0.0758, 0.7567], ["O", 0.9909, 0.5348, 0.342], ["Ta", 0.6812, 0.8195, 0.5989], ["O", 0.4978, 0.3735, 0.6392], ["Ta", 0.3877, 0.4112, 0.7855], ["O", 0.8326, 0.6038, 0.872], ["O", 0.7124, 0.0647, 0.3055], ["O", 0.0743, 0.4818, 0.4322], ["O", 0.5903, 0.5059, 0.7405], ["O", 0.8375, 0.2518, 0.3875], ["O", 0.3298, 0.0981, 0.6719], ["O", 0.0191, 0.4669, 0.8451], ["O", 0.7287, 0.8314, 0.5265], ["O", 0.4421, 0.8952, 0.2404], ["Ta", 0.1442, 0.8569, 0.5021], ["O", 0.8663, 0.5829, 0.777], ["Ta", 0.3555, 0.537, 0.5687], ["O", 0.119, 0.7469, 0.8875], ["Ta", 0.3555, 0.9382, 0.2976], ["Ta", 0.5034, 0.3195, 0.5477], ["O", 0.6843, 0.9937, 0.5962], ["O", 0.755, 0.7537, 0.8063], ["O", 0.2965, 0.6106, 0.6309], ["O", 0.5549, 0.7747, 0.6584], ["Ta", 0.2056, 0.4576, 0.6807], ["O", 0.9918, 0.9212, 0.7616], ["Ta", 0.671, 0.1841, 0.3413], ["O", 0.2335, 0.7586, 0.5193], ["Ta", 0.2541, 0.925, 0.6424], ["Ta", 0.4603, 0.7163, 0.3791], ["O", 0.4038, 0.9018, 0.6308], ["Ta", 0.3976, 0.1387, 0.421], ["Ta", 0.4085, 0.7808, 0.6872], ["O", 0.6321, 0.3758, 0.8317], ["O", 0.3301, 0.7433, 0.4265], ["O", 0.6571, 0.8104, 0.3777], ["O", 0.4668, 0.289, 0.367], ["Ta", 0.0998, 0.868, 0.3468], ["O", 0.2751, 0.5919, 0.349], ["Ta", 0.7223, 0.8115, 0.4497], ["O", 0.9296, 0.9237, 0.8775], ["O", 0.6625, 0.5397, 0.312], ["O", 0.6989, 0.8937, 0.2207], ["O", 0.6508, 0.6386, 0.6174], ["Ta", 0.8729, 0.9482, 0.8103], ["O", 0.3841, 0.2535, 0.7977], ["O", 0.7424, 0.4237, 0.6572], ["O", 0.4859, 0.7279, 0.5604], ["O", 0.5501, 0.1851, 0.5683], ["O", 0.5241, 0.703, 0.2943], ["O", 0.072, 0.3692, 0.7376], ["O", 0.5168, 0.954, 0.5123], ["Ta", 0.0283, 0.3204, 0.8074], ["Ta", 0.813, 0.5484, 0.4857], ["H", 0.3132, 0.4269, 0.2611], ["H", 0.2904, 0.5746, 0.2213], ["H", 0.2446, 0.5455, 0.2799], ["H", 0.5962, 0.6821, 0.2902], ["H", 0.571, 0.0781, 0.9111], ["H", 0.2581, 0.0476, 0.8387], ["H", 0.9928, 0.993, 0.9009], ["H", 0.1961, 0.8354, 0.8805]]}, "definitions": "The barrier for holes is the channel's valence edge less the insulator's, and that for electrons is the insulator's conduction edge less the channel's. By our own rule, the glass's valence edge passes over one filled level for every 20 anions, which in oxides usually puts it 0.2 to 0.7 eV under the highest, and with nitrogen can put it further. Its conduction edge passes over up to as many empty levels that are spread over fewer than ten atoms.", "run_times": ["r²SCAN and HSE06 on the channel in our DFT code, 2 runs (3 to 12 atoms): 10 to 58 s each on 16 vCPUs (AMD EPYC).", "melt, quench and vibrations of the glass with PET-MAD, 6 runs (98 atoms): 900 to 1,981 s each on 4 vCPUs (AMD EPYC, Intel Xeon).", "r²SCAN relaxation of the glass in our DFT code, 6 runs (98 atoms): 135 to 507 s each on 16 vCPUs (AMD EPYC, Intel Xeon).", "levels of the glass in our DFT code, once with HSE06 and twice with dielectric-dependent PBE0, 6 runs (98 atoms): 205 to 414 s each on 16 vCPUs (AMD EPYC).", "melt and quench of the film with PET-MAD, 16 runs (131 atoms): 1,099 to 2,170 s each on 4 vCPUs (AMD EPYC, Intel Xeon).", "relaxation of the sheet on the film with PET-MAD and D3, 16 runs (167 atoms): 329 to 909 s each on 4 vCPUs (AMD EPYC, Intel Xeon).", "r²SCAN+rVV10 relaxation of the stack in our DFT code, 16 runs (167 atoms): 90 to 178 s each on 16 vCPUs (AMD EPYC)."]}